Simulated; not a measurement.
{"formula": "CaCdSn", "space_group": "P-62m", "property": "Mössbauer parameters", "of": {"nucleus": "119Sn"}, "method": {"name": "r²SCAN", "program": "dft", "known_error": "In our tests its isomer shifts missed 27 measured ones by 0.12 mm/s on average, and its splittings were typically a quarter off, and too large for tin(II)."}, "notes": ["The parameters are for atoms at rest. Velocities are for the γ ray of 23.87 keV. The splitting has the sign of eQVzz, for the excited level's tabulated quadrupole moment Q of −132 mb (Stone, IAEA, INDC(NDS)-0833, 2021). A site's number counts its element's sites in the structure's order.", "The isomer shift is against CaSnO₃ or SnO₂, from the density at the nucleus by a straight line that is fitted to the measured shifts of 27 sites. How well it ranks similar crystals hasn't been tested.", "Spin–orbit coupling is left out, which can move the gradients at and beside Sn. In our tests it moved some heavy elements' by next to nothing, and Bi's in Bi₂Se₃ by over half.", "The remaining notes are on the crystal's structure and ground state.", "A real form can lie above another if it is made at high pressure or temperature. DFT can also misrank two forms, as r²SCAN puts rutile above anatase, and hcp Co above bcc."], "caution": "The crystal's structure or ground state is in some doubt; see the notes after the results.", "values": {"sites": {"Sn1": {"isomer_shift_mm_per_s": 1.93, "quadrupole_splitting_mm_per_s": -0.86, "Vzz_1e21_V_per_m2": 10.4, "asymmetry": 0, "Vzz_axis": "along c"}, "Sn2": {"isomer_shift_mm_per_s": 1.85, "quadrupole_splitting_mm_per_s": 1.54, "Vzz_1e21_V_per_m2": -18.6, "asymmetry": 0, "Vzz_axis": "along c"}}, "mean_isomer_shift_mm_per_s": 1.87}, "structure": {"cell": {"a": 7.664, "c": 4.686}, "sites": [["Ca", "3f", 0.4251, 0, 0], ["Cd", "3g", 0.7478, 0, 0.5], ["Sn", "1a", 0, 0, 0], ["Sn", "2d", "1/3", "2/3", 0.5]], "relaxed_in": "r²SCAN", "starting_structure": "a calculated one from the Materials Project"}, "ground_state": {"method": "r²SCAN", "program": "dft", "energy_above_hull_meV_per_atom": 14, "magnetic_order": "none"}, "notes_on_the_results": {"notes": ["By Löwdin's projections, Sn1's valence shell holds 1.63 s and 3.92 p electrons, of which the p orbital along the axis of Vzz holds 1.28 electrons, and the two across it 1.32 each on average; Sn2's valence shell holds 1.52 s and 3.79 p electrons, of which the p orbital along the axis of Vzz holds 1.36 electrons, and the two across it 1.21 each on average. These counts move charge from anions to cations, so they compare only between sites with like neighbours, and to about 0.03 electron. In our tests an imbalance of under 0.2 electron followed the gradient poorly. In a few test crystals an s electron was worth about +3.6 mm/s of shift, and a p electron −0.4.", "The remaining notes are on the crystal's structure and ground state.", "The crystal lies 14 meV per atom above another structure of this formula, one built by analogy with a form of CaHgSn, in space group P6_3mc."]}, "run_times": {"this_property": ["r²SCAN single point with electric field gradients (9 atoms, 2,178 k-points): 19 s on 16 vCPUs (AMD EPYC).", "r²SCAN single point with electric field gradients (9 atoms, 1,134 k-points): 58 s on 4 vCPUs (AMD EPYC).", "r²SCAN single point (9 atoms, 539 k-points): 35 s on 4 vCPUs (AMD EPYC).", "Together these used 11 vCPU-minutes."]}}